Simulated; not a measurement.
{"formula": "Ba2Pt4ZnSb3", "space_group": "P-4m2", "property": "plasma frequency and Fermi velocity", "method": {"name": "r²SCAN", "program": "The DFT code and BoltzTraP2 26.3.1", "known_error": "In our tests on 28 metals, its plasma frequencies missed the measured ones by 13% in the median and were mostly too high, most of all in the magnets Fe and FeSn, at 1.7 and 2.6 times the measured."}, "notes": ["BoltzTraP2 interpolated the bands from 228 irreducible k-points. The sums over the Fermi surface are at 300 K, without spin–orbit coupling. The plasma frequency is Drude's, unscreened. All electrons are taken to have one mean free path λ, which isn't calculated. Correlations that make electrons heavier are left out."], "structure": {"cell": {"a": 4.724, "c": 10.5}, "sites": [["Ba", "2g", 0, 0.5, 0.2522], ["Pt", "1a", 0, 0, 0], ["Pt", "1b", 0.5, 0.5, 0], ["Pt", "2g", 0, 0.5, 0.6157], ["Zn", "1c", 0.5, 0.5, 0.5], ["Sb", "1d", 0, 0, 0.5], ["Sb", "2g", 0, 0.5, 0.8749]], "relaxed_in": "r²SCAN", "starting_structure": "a calculated one from the Alexandria database"}, "values": {"plasma_frequency_eV": 3.98, "rms_fermi_velocity_1e5_m_per_s": 5.6, "resistivity_times_mean_free_path_1e-16_ohm_m2": 18.9, "lowest_plasma_frequency_eV": 3.05, "highest_plasma_frequency_eV": 4.36, "resistivity_times_mean_free_path_along_best_axis_1e-16_ohm_m2": 15.2, "resistivity_times_mean_free_path_along_worst_axis_1e-16_ohm_m2": 36.8}, "ground_state": {"method": "r²SCAN", "program": "dft", "energy_above_hull_meV_per_atom": 29, "magnetic_order": "none"}, "notes_on_the_results": {"notes": ["The plasma frequency is 4.36 eV in the ab plane and 3.05 along c, with a root mean square of 3.98. On their own k-mesh, these sums have 0.45 states per eV and atom at the Fermi level.", "The resistivity times λ is 15.2 × 10⁻¹⁶ Ω m² in the ab plane and 36.8 along c, with a harmonic mean of 18.9."]}, "run_times": {"this_property": ["r²SCAN single point with band energies (10 atoms, 196 k-points, bands at 40 k-points): 27 s on 4 vCPUs (AMD EPYC).", "r²SCAN single point with band energies, 4 runs (10 atoms, 196 k-points): from 15 s (bands at 228 k-points) to 36 s (bands at 320 k-points) on 16 vCPUs (AMD EPYC), summing to 1.8 min.", "BoltzTraP2, band interpolation and Boltzmann transport, 3 runs (10 atoms, 5 bands): from 5 s (40 irreducible k-points) to 6 s (228 irreducible k-points) on 4 vCPUs (AMD EPYC), summing to 17 s.", "Together these used 31 vCPU-minutes."]}}